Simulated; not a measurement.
{"formula": "Ba8IrIn2", "space_group": "C2/m", "property": "relaxed structure and formation energy", "method": {"name": "r²SCAN", "program": "dft", "known_error": "On alloys and other crystals with few anions or none in our tests, it missed measured formation enthalpies by 0.05 eV per atom and volumes by 1.5% on average. Its competing phases and elements may have used any of our builds. Put on one zero, their energies agreed within 0.13 meV per atom in nine of ten, but about one magnetic run in fifty ended in another state."}, "notes": ["The values with spin–orbit coupling rest on a further run, with no atom moved and the spins started along c. All the others leave it out.", "The hull is built from a list of measured and predicted phases of these elements, in the same method. Most of those were relaxed by a learned potential and then loosely by DFT, which in a few left the potential's cell as it was.", "In our tests the cohesive energies of 22 transition metals missed by 0.4 eV per atom on average, and a compound carries its elements' errors in proportion.", "The states at the Fermi level are averaged over about 0.1 eV.", "A label such as Ba1 counts that element's sites, in the structure's order.", "The formation energy is relative to bcc Ba, fcc Ir and tetragonal In.", "Our list of phases has no other structure of this formula, so none was compared.", "r²SCAN can give a metal moments that are too large, or that the real one lacks, and can choose the wrong order."], "caution": "Some of these results are doubtful; see the notes after them.", "values": {"formation_energy_eV_per_atom": -0.275, "energy_above_hull_meV_per_atom": 62, "cohesive_energy_eV_per_atom": 2.84, "band_gap_eV": 0.0, "states_at_fermi_level_per_eV_per_atom": 0.74, "unenhanced_sommerfeld_coefficient_mJ_per_K2_per_mol_of_atoms": 1.75, "density_g_per_cm3": 5.36, "volume_Å3_per_atom": 42.8, "magnetic_order": "ferromagnetic", "kind_of_order_is_decided_in_this_method": false, "net_moment_μB_per_formula_unit": 1.98, "formation_energy_with_spin_orbit_eV_per_atom": -0.268, "band_gap_with_spin_orbit_eV": 0.0, "states_at_fermi_level_with_spin_orbit_per_eV_per_atom": 0.76, "dimensions_of_bonding": 3, "is_polar": false, "nearest_neighbours_Å": {"Ba–Ir": 3.06, "Ba–In": 3.62}, "neighbours": {"Ba1": "1 Ir at 3.06 Å, 7 Ba at 3.82 to 4.20 Å and 2 In at 3.93 Å", "Ba2": "1 Ir at 3.16 Å, 3 In (2 at 3.81 and 1 at 3.84 Å) and 7 Ba at 3.85 to 4.13 Å", "Ba3": "4 In (1 at 3.63, 2 at 3.73 and 1 at 4.44 Å) and 10 Ba at 3.85 to 4.65 Å", "Ba4": "2 Ir at 3.56 Å, 1 In at 3.62 Å and 8 Ba (5 at 3.66 to 3.91 and 3 at 4.42 to 4.65 Å) [1 more In at 4.59 Å]", "Ir": "8 Ba (2 at 3.06, 2 at 3.16 and 4 at 3.56 Å) [distorted cube]", "In": "10 Ba (9 at 3.62 to 3.93 and 1 at 4.44 Å)"}, "lowest_mixture_of_other_formulas": [{"formula": "Ba28In11", "space_group": "Imm2", "share_of_atoms": 0.645, "formation_energy_eV_per_atom": -0.395, "structure_is_by_analogy": true}, {"formula": "Ba4Ir", "space_group": "Cmmm", "share_of_atoms": 0.281, "formation_energy_eV_per_atom": -0.211, "structure_is_from": "OQMD"}, {"formula": "Ba8Ir7", "space_group": "P-6m2", "share_of_atoms": 0.074, "formation_energy_eV_per_atom": -0.312, "structure_is_from": "our own calculations"}], "energy_above_that_mixture_meV_per_atom": 62}, "structure": {"cell": {"a": 20.596, "b": 6.104, "c": 7.945, "beta": 109.45}, "sites": [["Ba", "4i", 0.0949, 0, 0.3896], ["Ba", "4i", 0.1437, 0, 0.9383], ["Ba", "4i", 0.2857, 0, 0.7222], ["Ba", "4i", 0.4811, 0, 0.2094], ["Ir", "2a", 0, 0, 0], ["In", "4i", 0.3211, 0, 0.3045]], "relaxed_in": "r²SCAN", "before_relaxation": {"source": "a calculated one from the Alexandria database", "space_group": "C2/m", "cell": {"a": 20.906, "b": 6.074, "c": 8.007, "beta": 108.04}, "sites": [["Ba", "4i", 0.0924, 0, 0.4015], ["Ba", "4i", 0.146, 0, 0.9466], ["Ba", "4i", 0.2868, 0, 0.7128], ["Ba", "4i", 0.4775, 0, 0.2025], ["Ir", "2a", 0, 0, 0], ["In", "4i", 0.3197, 0, 0.2943]]}}, "notes_on_the_results": {"notes": ["DFT reaches this structure both by itself and after a learned potential has taken the relaxation's first steps. No distortion of lower symmetry was looked for, except any that an order of spins or orbitals brings, so the crystal may be unstable against one.", "A rougher run with slight opposed spins ended close enough in energy to parallel spins that those may not be the lowest, so the kind of order isn't decided."]}, "run_times": {"relaxation_and_ground_state": ["The learned potential PET-MAD, first guess at the structure, which DFT may not use (11 atoms): 11 s on 4 vCPUs (Intel Xeon).", "r²SCAN single point, 3 runs (11 atoms): from 18 s (72 k-points, light settings) to 21 s (24 k-points, spin-polarised) on 4 vCPUs (AMD EPYC), summing to 59 s.", "r²SCAN single point, 7 runs (spin-polarised, light settings): from 12 s (11 atoms, 72 k-points) to 52 s (22 atoms, 36 k-points) on 16 vCPUs, summing to 4.0 min.", "r²SCAN relaxation, 6 runs (11 atoms): from 15 s (36 k-points, spin-polarised, 5 steps) to 45 s (80 k-points, spin-polarised, 6 steps) on 16 vCPUs (AMD EPYC), summing to 2.4 min.", "r²SCAN single point with band energies (11 atoms, 200 k-points, bands at 156 k-points, spin-polarised): 68 s on 16 vCPUs (Intel Xeon).", "r²SCAN single point with density of states (11 atoms, 48 k-points, 384-point k-mesh for the density of states, spin-polarised): 34 s on 16 vCPUs (Intel Xeon).", "r²SCAN+SOC single point with density of states (11 atoms, 48 k-points, 384-point k-mesh for the density of states): 1.7 min on 16 vCPUs (AMD EPYC).", "Together these used 2.7 vCPU-hours."]}}